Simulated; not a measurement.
{"material": "amorphous Ti₀.₇Si₀.₃O₂ on GaN", "family": "amorphous insulators on GaN and silicon carbide", "design": {"channel": "GaN", "host": "Ti", "guest": "Si", "share": 0.3, "nitrogen": 0}, "what": "one cell of amorphous Ti₀.₇Si₀.₃O₂", "formula": "Ti25O72Si11", "method": "Quenched from the melt with the learned potential PET-MAD, which also gave the vibrations, and relaxed with its cell in r²SCAN (our DFT code). The gap with vibrations is from one snapshot, so its difference from the gap at rest is noisy. A gap is at Γ. It passes over one filled level for every 20 anions, and up to as many empty ones that are spread over fewer than ten atoms. The number of empty levels that are passed over is 4 in r²SCAN, 2 in HSE06, and in dielectric-dependent PBE0 2 at rest and 3 in the snapshot. So those four gaps may not all end on the same level. With 2 empty levels passed over in each, and the same filled ones, the gaps would be 3.72, 4.93, 6.26 and 5.85 eV. Our DFT code is version 0.2.0, and VASP is version 6.6.1, in our patched build r10. PET-MAD gives forces in two ways, as the gradient of its energy and by a quicker direct prediction, which needn't agree with it. This cell was quenched with the gradient, and the glasses in the method's own check against measurements with the direct forces. The optical permittivity is from r²SCAN in VASP.", "check_against_measurements": {"summary": "Barriers for holes were compared with 18 photoemission values from three groups, mostly of simple oxides on GaN. A change of insulator within one group's values was 0.63 eV off, against 1.03 eV for predicting no change, but among the metal oxides alone it was hardly better than predicting no change. Barriers for electrons failed the same check (1.6 eV off, no better than no change), and oxynitrides, the interface's own dipole and the other properties are unchecked.", "properties": {"barrier for holes": {"bar": "missed, with an error in a change of 0.63 eV, where 0.5 was allowed and predicting no change gives 1.03", "least_change_taken_as_resolved": "0.65 eV"}}, "failed": {"barrier for electrons": "an error in a change of 1.63 eV, against a bar of 0.50 and 1.60 for predicting no change"}}, "known_limit": "Against 12 measured cases on GaN and SiC, ten of this method's conduction edges were within about 0.8 eV, as often high as low. MgO's was about 3 eV too low, and that of an oxide of Al and Ti 1.5 eV too high. So a change in the barrier for electrons between insulators was no better than predicting none.", "caveats": ["By our own rule, a cell is partly crystallised if its cations' strongest Bragg peak is over half a perfect crystal's. Glassy ones have 0.15 to 0.4 of it, and some lie between.", "The hybrid's gaps of these glasses can miss those of real films by about 2 eV either way. Silica's is 9.9 eV against a measured 8.9 (Afanas'ev and Stesmans, 2000), and MgO's barriers on GaN are 2.3 eV for holes and 0.1 for electrons, against a measured 1.2 and 2.8 (Supardan and colleagues, 2019)."], "quench_ps": 14.1, "partly_crystallised": false, "density_g_cm3": 2.527, "optical_permittivity_zz": 3.275, "gap_ev": {"r2scan": 3.821, "hse06": 4.934, "dielectric_dependent_pbe0": 6.257, "dielectric_dependent_pbe0_with_vibrations": 5.883}, "cations": {"Si": {"anions_around": 4.0, "median_bond_angstrom": 1.622}, "Ti": {"anions_around": 4.72, "median_bond_angstrom": 1.85}}, "largest_force_left_ev_angstrom": 0.02, "structure_from_learned_potential": {"lattice_angstrom": [[12.038, 0.0, 0.0], [0.0, 12.038, 0.0], [0.0, 0.0, 12.038]], "sites_fractional": [["O", 0.8811, 0.6095, 0.7059], ["O", 0.7907, 0.7712, 0.2905], ["Si", 0.118, 0.6674, 0.8883], ["O", 0.8114, 0.1973, 0.1696], ["O", 0.357, 0.8948, 0.3441], ["O", 0.4616, 0.3941, 0.5031], ["O", 0.4041, 0.8744, 0.7605], ["O", 0.402, 0.2028, 0.5952], ["O", 0.1466, 0.885, 0.481], ["Ti", 0.9708, 0.7264, 0.7258], ["O", 0.0644, 0.2657, 0.4899], ["Ti", 0.223, 0.6324, 0.6578], ["O", 0.8428, 0.27, 0.9492], ["O", 0.6021, 0.811, 0.9943], ["O", 0.4152, 0.7161, 0.1762], ["O", 0.4142, 0.2211, 0.9616], ["O", 0.1107, 0.6057, 0.7668], ["O", 0.2964, 0.7588, 0.613], ["Ti", 0.7793, 0.4354, 0.4517], ["O", 0.4974, 0.9445, 0.1507], ["O", 0.2368, 0.136, 0.7219], ["O", 0.6121, 0.3009, 0.8994], ["Ti", 0.6326, 0.6396, 0.9226], ["Ti", 0.1066, 0.3971, 0.533], ["Ti", 0.1114, 0.1619, 0.3799], ["Si", 0.5542, 0.4029, 0.8317], ["O", 0.641, 0.443, 0.3946], ["O", 0.806, 0.2124, 0.7391], ["Ti", 0.8011, 0.8967, 0.5377], ["O", 0.047, 0.2399, 0.2471], ["Ti", 0.5416, 0.1551, 0.913], ["Ti", 0.2, 0.5784, 0.3781], ["Ti", 0.3359, 0.3489, 0.9905], ["Si", 0.8888, 0.2783, 0.823], ["Si", 0.6285, 0.4915, 0.1565], ["O", 0.5158, 0.3605, 0.7102], ["O", 0.031, 0.7682, 0.8619], ["O", 0.6597, 0.3674, 0.1199], ["O", 0.4379, 0.4398, 0.8947], ["Si", 0.718, 0.881, 0.3019], ["O", 0.7673, 0.704, 0.8965], ["O", 0.0606, 0.4248, 0.1464], ["Ti", 0.3651, 0.5957, 0.8909], ["Si", 0.579, 0.767, 0.478], ["O", 0.5837, 0.1215, 0.7681], ["O", 0.643, 0.1271, 0.0291], ["O", 0.248, 0.6942, 0.9132], ["Si", 0.8805, 0.4791, 0.6739], ["Si", 0.4995, 0.298, 0.5919], ["O", 0.4908, 0.8324, 0.553], ["Ti", 0.5034, 0.501, 0.4034], ["O", 0.0158, 0.2321, 0.8097], ["O", 0.3413, 0.5289, 0.0418], ["Ti", 0.9011, 0.2134, 0.293], ["O", 0.5158, 0.9937, 0.9345], ["O", 0.2299, 0.2539, 0.3359], ["O", 0.2218, 0.1107, 0.4986], ["O", 0.733, 0.5494, 0.216], ["Ti", 0.1666, 0.3404, 0.2344], ["Ti", 0.6374, 0.9522, 0.0475], ["O", 0.8449, 0.3198, 0.3841], ["O", 0.542, 0.6408, 0.4552], ["O", 0.6162, 0.2337, 0.566], ["O", 0.9574, 0.1072, 0.3756], ["O", 0.6317, 0.8514, 0.7756], ["O", 0.7003, 0.7828, 0.5313], ["Ti", 0.0766, 0.5655, 0.1319], ["Ti", 0.1604, 0.2598, 0.776], ["O", 0.7512, 0.016, 0.6169], ["O", 0.2091, 0.5441, 0.5357], ["O", 0.3539, 0.5527, 0.3499], ["O", 0.2793, 0.3403, 0.1314], ["O", 0.3434, 0.9823, 0.5848], ["Ti", 0.2465, 0.9718, 0.4173], ["O", 0.7621, 0.9493, 0.9479], ["Si", 0.0588, 0.7856, 0.488], ["Si", 0.3027, 0.114, 0.6076], ["O", 0.2085, 0.5987, 0.213], ["Ti", 0.5127, 0.8577, 0.8646], ["O", 0.2224, 0.3284, 0.8975], ["Ti", 0.3676, 0.5781, 0.1842], ["O", 0.8673, 0.8405, 0.7186], ["O", 0.9338, 0.8326, 0.4907], ["O", 0.7716, 0.4421, 0.6036], ["O", 0.3274, 0.5698, 0.747], ["Ti", 0.7677, 0.8456, 0.8419], ["O", 0.4837, 0.6889, 0.8791], ["O", 0.9831, 0.4587, 0.587], ["Ti", 0.6919, 0.1456, 0.6684], ["O", 0.1326, 0.4464, 0.3654], ["O", 0.6299, 0.5156, 0.8318], ["O", 0.9616, 0.6337, 0.1973], ["O", 0.7075, 0.9406, 0.1846], ["O", 0.0972, 0.6917, 0.3994], ["O", 0.175, 0.3542, 0.6645], ["O", 0.7589, 0.9564, 0.4034], ["Si", 0.3837, 0.8592, 0.6302], ["O", 0.0709, 0.5906, 0.985], ["O", 0.1678, 0.0314, 0.3118], ["Ti", 0.4574, 0.8482, 0.2453], ["O", 0.8926, 0.4083, 0.7863], ["O", 0.8517, 0.562, 0.4124], ["O", 0.5111, 0.4997, 0.2291], ["Ti", 0.8392, 0.631, 0.2803], ["O", 0.6054, 0.5711, 0.0499], ["O", 0.0762, 0.7308, 0.6119], ["Ti", 0.7355, 0.2509, 0.0544], ["O", 0.5889, 0.8304, 0.3481]]}, "structure_after_r2scan": {"lattice_angstrom": [[12.128, 0.004, 0.309], [0.004, 11.942, -0.248], [0.309, -0.248, 12.072]], "sites_fractional": [["O", 0.879, 0.6123, 0.7153], ["O", 0.7897, 0.7768, 0.28], ["Si", 0.1168, 0.6519, 0.8997], ["O", 0.8209, 0.1814, 0.171], ["O", 0.3523, 0.88, 0.3548], ["O", 0.4714, 0.3794, 0.4843], ["O", 0.4061, 0.8764, 0.7607], ["O", 0.4063, 0.2009, 0.5913], ["O", 0.136, 0.8956, 0.503], ["Ti", 0.9693, 0.726, 0.752], ["O", 0.0716, 0.2631, 0.4938], ["Ti", 0.2245, 0.6364, 0.6617], ["O", 0.8377, 0.2634, 0.943], ["O", 0.6045, 0.819, 0.987], ["O", 0.4198, 0.7074, 0.1787], ["O", 0.4104, 0.2274, 0.9596], ["O", 0.114, 0.6013, 0.7717], ["O", 0.2938, 0.7641, 0.6123], ["Ti", 0.787, 0.4456, 0.4441], ["O", 0.4843, 0.9437, 0.1551], ["O", 0.2345, 0.1431, 0.7202], ["O", 0.6014, 0.3075, 0.8808], ["Ti", 0.6282, 0.6389, 0.9206], ["Ti", 0.1106, 0.3976, 0.539], ["Ti", 0.1151, 0.1581, 0.3778], ["Si", 0.5475, 0.4078, 0.8149], ["O", 0.6528, 0.452, 0.3866], ["O", 0.8026, 0.2088, 0.7316], ["Ti", 0.7968, 0.8966, 0.5186], ["O", 0.053, 0.2307, 0.2472], ["Ti", 0.5417, 0.165, 0.9118], ["Ti", 0.2063, 0.5762, 0.3848], ["Ti", 0.3298, 0.3564, 0.9856], ["Si", 0.8814, 0.2778, 0.8149], ["Si", 0.6369, 0.4911, 0.1486], ["O", 0.519, 0.3677, 0.691], ["O", 0.0242, 0.7487, 0.8932], ["O", 0.674, 0.3641, 0.1179], ["O", 0.4272, 0.441, 0.8777], ["Si", 0.7106, 0.8836, 0.2947], ["O", 0.7635, 0.6978, 0.9043], ["O", 0.0502, 0.4277, 0.1732], ["Ti", 0.3642, 0.5999, 0.8879], ["Si", 0.5764, 0.7657, 0.4715], ["O", 0.5817, 0.1165, 0.7652], ["O", 0.6339, 0.1386, 0.0322], ["O", 0.2431, 0.6907, 0.9217], ["Si", 0.8753, 0.4826, 0.674], ["Si", 0.5056, 0.2923, 0.5784], ["O", 0.492, 0.8364, 0.5523], ["Ti", 0.5099, 0.4949, 0.3947], ["O", 0.0099, 0.2377, 0.7996], ["O", 0.346, 0.5288, 0.0391], ["Ti", 0.9072, 0.2059, 0.2934], ["O", 0.5132, 1.0, 0.9372], ["O", 0.2325, 0.2489, 0.3277], ["O", 0.2299, 0.1135, 0.4956], ["O", 0.7398, 0.5568, 0.1993], ["Ti", 0.166, 0.3406, 0.2397], ["Ti", 0.6256, 0.9638, 0.0497], ["O", 0.8537, 0.3232, 0.3797], ["O", 0.5357, 0.6395, 0.4497], ["O", 0.6208, 0.2217, 0.5579], ["O", 0.9585, 0.1066, 0.3802], ["O", 0.6358, 0.8527, 0.7753], ["O", 0.6983, 0.7802, 0.5163], ["Ti", 0.0839, 0.5615, 0.1378], ["Ti", 0.1559, 0.2671, 0.7763], ["O", 0.7539, 0.0063, 0.6163], ["O", 0.2134, 0.5426, 0.5403], ["O", 0.3571, 0.5445, 0.3488], ["O", 0.2762, 0.3531, 0.132], ["O", 0.3404, 0.9831, 0.5885], ["Ti", 0.2416, 0.9657, 0.4257], ["O", 0.7563, 0.9636, 0.9586], ["Si", 0.0581, 0.7871, 0.5063], ["Si", 0.3038, 0.1169, 0.605], ["O", 0.2128, 0.5912, 0.22], ["Ti", 0.5122, 0.8623, 0.8619], ["O", 0.2152, 0.332, 0.9016], ["Ti", 0.3712, 0.569, 0.1848], ["O", 0.8754, 0.8433, 0.758], ["O", 0.9318, 0.8266, 0.4963], ["O", 0.7731, 0.4533, 0.5962], ["O", 0.3332, 0.5824, 0.7417], ["Ti", 0.7574, 0.8455, 0.8614], ["O", 0.4801, 0.6959, 0.8863], ["O", 0.984, 0.4606, 0.59], ["Ti", 0.6901, 0.1403, 0.6637], ["O", 0.1366, 0.4433, 0.375], ["O", 0.6216, 0.5216, 0.8177], ["O", 0.9726, 0.6517, 0.1893], ["O", 0.6934, 0.9445, 0.1832], ["O", 0.1085, 0.6943, 0.415], ["O", 0.1772, 0.3612, 0.6684], ["O", 0.753, 0.9629, 0.3944], ["Si", 0.3827, 0.8623, 0.6317], ["O", 0.0862, 0.5585, 0.9874], ["O", 0.1682, 0.0191, 0.3187], ["Ti", 0.4545, 0.8436, 0.248], ["O", 0.8764, 0.4081, 0.7823], ["O", 0.8587, 0.5695, 0.3966], ["O", 0.5193, 0.4944, 0.2259], ["Ti", 0.8443, 0.6371, 0.2672], ["O", 0.6041, 0.5608, 0.0425], ["O", 0.0711, 0.7364, 0.6292], ["Ti", 0.7471, 0.2391, 0.0634], ["O", 0.5853, 0.8286, 0.344]]}, "run_times": ["r²SCAN and HSE06 on the channel's crystal in our DFT code (4 atoms): 11 s on 16 vCPUs (Intel Xeon).", "melt and quench of the insulator on the channel with PET-MAD, 10 runs (288 atoms): 928 to 2,780 s each on 16 vCPUs (AMD EPYC, Intel Xeon).", "r²SCAN relaxation of the stack in our DFT code, 10 runs (378 atoms): 370 to 605 s each on 16 vCPUs (AMD EPYC, Intel Xeon).", "melt, quench and vibrations of the glass with PET-MAD, on its energy's gradient, 6 runs (108 atoms): 2,874 to 3,163 s each on 4 vCPUs (Intel Xeon).", "r²SCAN relaxation of the glass in our DFT code, 6 runs (108 atoms): 190 to 304 s each on 16 vCPUs (AMD EPYC).", "levels of the glass in our DFT code, once with HSE06 and twice with dielectric-dependent PBE0, 6 runs (108 atoms): 334 to 1,108 s each on 16 vCPUs (AMD EPYC, Intel Xeon)."]}